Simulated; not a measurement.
{"property": "capture of carriers at a defect's level", "host": "bixbyite In₂O₃", "formula": "In2O3", "space_group": "Ia-3", "defect": "C on a site of O next to Ga on a site of In", "symbol": "C_O–Ga_In", "level": "(+3/+2)", "lies_on": "site 2 of In's 2 kinds (6 O at a mean 2.19 Å in the crystal)", "series": ["Capture at the levels of C_O–Ga_In in bixbyite In₂O₃", "Capture at the (+3/+2) level of C_O in bixbyite In₂O₃, alone and with a neighbouring defect", "Capture at the (+3/+2) level of Ga_In in bixbyite In₂O₃, alone and with a neighbouring defect"], "method": "Every value is calculated by DFT, and not measured, in our plane-wave PAW DFT code. Each is under its method's name: the screened hybrid HSE06; DD-r²SCAN, which is r²SCAN with a share of 1/ε∞ = 0.232 of unscreened exact exchange; the middle-range hybrid HISS; or plain r²SCAN, whose gap is too narrow. The cell has 160 sites, on r²SCAN's lattice, with one mean-value k-point and smooth cutoffs centred on 510 eV (HSE06 and HISS) and 540 eV (DD-r²SCAN and r²SCAN). Each charge's start came from a search of many sites, shapes and spins in r²SCAN and HSE06, on an earlier build. HSE06 relaxed those starts. To find two states that a downhill path joins, one charge's structure is then given the other charge and relaxed. Each method relaxed both states at those spins, and followed each along the line through the minima, with closed shells kept unpolarised. Lower electronic states were searched for at both minima's structures, and not at the other points. The points take a looser SCF tolerance than the default, which moved a test's energy by under 0.2 meV. Where the carrier leaves its orbital on the defect, the difference of the two curves is extended as a straight line. Levels have Kumagai and Oba's correction (Phys. Rev. B 89, 195205), and count from that method's own band edges. The ions beyond the cell are added, as a second vibration that a point charge displaces, to the relaxation energies, Huang–Rhys factors, light, barriers and cross-sections. Cross-sections follow Alkauskas, Yan and Van de Walle (Phys. Rev. B 90, 075202), on each method's anharmonic curves. All take HSE06's electron–phonon coupling with the bands within 26 meV of the edge, uncorrected for the cell's charge, and a point charge's Sommerfeld factor at HSE06's harmonic mean mass. That analysis is by our own code. There is no spin–orbit coupling, dispersion term, vibrational entropy or narrowing of the gap by vibrations.", "lab_check": {"result": "This kind missed most of the marks that were set before it was compared with measurements. Only its levels passed. The figures are HSE06's, mostly for Si, Ge and GaN, and no gate oxide or silicon nitride was checked.", "levels": "Passed in HSE06 and DD-r²SCAN, and missed in the other two. 55 of 57 were found, and missed by 0.13 eV on average (10% of the gap), and by up to 0.67. DD-r²SCAN's missed by 0.13, HISS's by 0.18 and r²SCAN's by 0.28. Differences within a host missed by 0.14 eV, which is 90% of their mean size, though those over 0.2 eV had the right sign in 93% of pairs. The only three in oxides (Ga₂O₃ and ZnO) were all about 0.4 eV too shallow (34 to 71% of their depth). HSE06's gaps of GaN and AlN are 8% too narrow, and the other hybrids' 5 to 16% too wide. Oxides' gaps may be further off.", "relaxation_energies": "Missed. 20 were too large by 0.17 eV on average (53% of the measured mean), as an offset and not a factor, and the other hybrids' were larger still. In GaN about 0.07 eV of that comes from how the measured ones are defined. Changes within a host were good to 28%, and those over 0.1 eV had the right sign in 96% of pairs. Ten phonon energies were 37% too low, largely as they leave out the ions beyond the cell.", "light": "Missed. All 16 energies were too low, by 0.45 eV on average (17%; DD-r²SCAN's missed by 12% and HISS's by 11%) and by up to 1.3 in ZnO, though changes over 0.2 eV within a host all had the right sign. Ten widths in GaN were within 11% on average, but their order was unreliable.", "cross_sections": "Missed badly. 30 of 44 got a value. The 16 that release under three times their relaxation energy were off by a median factor of 10, and by up to 10⁵. The other 14 were off by a median factor of about 6,000, and by up to 10¹⁰ or more, nearly all too low, as were all 7 at attractive centres.", "barriers": "Missed. The cross-sections' own had a value for only 11, which missed by 0.02 eV on average, or as much as their size. Of the 16 classical barriers on the curves, 8 were under 0.1 eV, and the rest were 0.12 to 2.3 eV. So a high barrier or a small cross-section here doesn't show that the real capture is slow."}, "known_error": "A random sample, of 69 levels of 25 defects, was repeated in HSE06 in a cell about twice as large, at one k-point. In gaps over 2 eV the levels moved by 0.3% of the gap on average, the relaxation energies by 1.5% of their mean and the barriers by 5% of theirs. In narrower gaps those were 1.3%, 7% and 27%, the last mostly in a few cases. Cross-sections typically moved under twofold, but at worst by over 10⁵ (in Ge). By the later, fuller set of those repeats, about one in nine distances between the minima, and one in seven Huang–Rhys factors, moved by 10% or more. Searching 26 crossings in all coordinates changed their barriers by about 20% of their mean, and lowered 5 by over 0.1 eV. In a small cell, VASP's HSE06 repeated 172 sums of the two relaxation energies to 0.3% of their mean in the wider gaps, and to 0.5% in the narrower. In one more it ended in another electronic state, and was 55% higher. A barrier that rests on an extended curve is rough. Searching 61 defects again, with three times the random moves, found a lower state at 7 of their 183 stable charges (4%).", "definitions": "Q is the mass-weighted distance along the straight line from the higher charge's minimum (x = 0) to the lower's (x = 1). A charge's relaxation energy is its energy at the other's structure above its own minimum. Its phonon energy is from the cell's curvature along Q about that minimum, and its Huang–Rhys factor counts the phonons in its relaxation. A barrier on the curves is the least classical energy at which the two states meet, with the carrier at its band's edge. Tunnelling or a crossing off the line can make a real activation energy far lower, and a repulsive centre's field adds to it. Marcus's is (released − λ)²/4λ, for the mean relaxation energy λ, where the two are within twofold. A capture is inverted if it releases more than the final charge's relaxation energy. Light's energies are vertical ones, between the level and that band's edge. They're given where they lie in the gap and both charges keep the carrier on the defect, and don't show that it glows. A width is at half height, for a Gaussian. It takes one vibration along the line for all those in the cell, and so is narrower than they would give wherever soft and stiff ones both take part. A cross-section is for direct capture by many phonons alone, into one final structure, and is the coefficient over √(3kT/m), with the density-of-states mass. It leaves out capture through excited or hydrogen-like states, other vibrations, Auger capture and light, so a real one can be far larger. The carrier is taken to be in its band, though many oxides trap holes by themselves. A host's atom between the sites, with an empty site beside it, has sometimes just swung aside by about 1 Å, with its bonds whole. A small v is a vacancy.", "notes_with_values_in_HSE06_unless_they_name_another_method": ["In this host HSE06 traps a hole with no defect, about 0.12 eV from its band's edge. So a defect binds one only by as much as its level is deeper than that.", "Some of these results are doubtful; see the notes after them."], "band_gap_eV": {"HSE06": 2.6, "DD-r²SCAN": 3.52, "HISS": 3.55, "r²SCAN": 1.67}, "level_above_valence_band_eV": {"HSE06": 2.27, "DD-r²SCAN": 2.83, "HISS": 2.93}, "distance_between_the_minima_u½Å": {"HSE06": 3.63, "DD-r²SCAN": 3.39, "HISS": 3.81}, "longest_move_of_an_atom_Å": {"HSE06": 0.22, "DD-r²SCAN": 0.22, "HISS": 0.25}, "part_of_each_relaxation_energy_from_ions_beyond_the_cell_eV": 0.22, "states": [{"charge": 3, "net_spin_μB": 1, "structure_in_HSE06": "One C lies between the sites, with 2 O at 1.26 to 1.27 Å and 1 Ga at 1.91 Å. One Ga lies 0.77 Å from a 6-fold site of In, with 3 O at 1.86 Å and 1 C at 1.91 Å. A 4-fold site of O is empty, 2.82 Å from the C and 2.40 Å from the Ga. Those two atoms are 1.91 Å apart.", "relaxation_energy_eV": {"HSE06": 0.58, "DD-r²SCAN": 0.73, "HISS": 0.87}, "phonon_energy_meV": {"HSE06": 10, "DD-r²SCAN": 17, "HISS": 17}, "Huang_Rhys_factor": {"HSE06": 40.0, "DD-r²SCAN": 34.0, "HISS": 42.0}}, {"charge": 2, "net_spin_μB": 0, "structure_in_HSE06": "One C lies between the sites, with 2 O at 1.27 Å and 1 Ga at 1.91 Å. One Ga lies 0.74 Å from a 6-fold site of In, with 3 O at 1.87 to 1.89 Å and 1 C at 1.91 Å. A 4-fold site of O is empty, 2.83 Å from the C and 2.34 Å from the Ga. Those two atoms are 1.91 Å apart.", "relaxation_is_a_rough_one_from_an_extended_curve_in": "HSE06, DD-r²SCAN and HISS", "relaxation_energy_eV": {"HSE06": 0.39, "DD-r²SCAN": 0.52, "HISS": 0.63}, "phonon_energy_meV": {"HSE06": 12, "DD-r²SCAN": 16, "HISS": 17}, "Huang_Rhys_factor": {"HSE06": 17.0, "DD-r²SCAN": 22.0, "HISS": 28.0}}], "electron_capture": {"reaction": "C_O–Ga_In(+3) + e⁻ → C_O–Ga_In(+2)", "centre": "attractive", "energy_released_eV": {"HSE06": 0.34, "DD-r²SCAN": 0.69, "HISS": 0.61}, "barrier_rests_on_an_extended_curve_in": "HSE06, DD-r²SCAN and HISS", "barrier_on_the_curves_eV": {"HSE06": 0.0, "DD-r²SCAN": 0.01, "HISS": 0.0}, "Marcus's_barrier_eV": {"HSE06": 0.01, "DD-r²SCAN": 0.0, "HISS": 0.01}, "absorbed_light_that_frees_the_carrier_eV": {"HSE06": 0.91, "DD-r²SCAN": 1.42, "HISS": 1.49}, "no_cross_section": "No usable electron–phonon coupling was obtained."}, "hole_capture": {"reaction": "C_O–Ga_In(+2) + h⁺ → C_O–Ga_In(+3)", "centre": "repulsive", "energy_released_eV": {"HSE06": 2.27, "DD-r²SCAN": 2.83, "HISS": 2.93}, "Marcus's_barrier_eV": {"HSE06": 1.64, "DD-r²SCAN": 1.94, "HISS": 1.58}, "emitted_light_eV": {"HSE06": 1.69, "DD-r²SCAN": 2.1, "HISS": 2.06}, "its_width_at_0_K_eV": {"HSE06": 0.38, "DD-r²SCAN": 0.4, "HISS": 0.42}, "doubts_on_the_cross_section": "In HSE06 the capture releases over three times its relaxation energy, where one vibration gives far too little, and other routes usually take over. A point charge overstates the repulsion of so heavy or weakly screened a carrier.", "direct_multiphonon_cross_section_at_300_K_cm²": {"HSE06": "under 1e-24", "DD-r²SCAN": "under 1e-24", "HISS": "under 1e-24"}, "in_HSE06": {"coupling_eV_per_u½Å": 0.0026, "coupling_taken_at": "C_O–Ga_In(+2)", "Sommerfeld_factor_at_300_K": 2.3e-10}}, "agreement_between_methods": {"the_level_lies": {"in the gap's upper half": "HSE06, DD-r²SCAN and HISS"}, "the_lower_barrier_on_the_curves_is": {"the electron's": "HSE06, DD-r²SCAN and HISS"}, "the_electron's_capture_is": {"not inverted": "HSE06 and HISS", "inverted": "DD-r²SCAN"}, "the_hole's_capture_is": {"inverted": "HSE06, DD-r²SCAN and HISS"}, "range_of_λ_among_the_hybrids_as_percent_of_its_mean": 43}, "atoms_in_HSE06": {"orbital_that_takes_the_carrier": "By Löwdin's projections at x = 0.5 and one k-point, which can make like atoms differ, it has 10% on In2 (mostly p), 9% on In1 (mostly p) and 6% on In3 (mostly p), and 22% on the half of the atoms that is furthest from the defect.", "bonds_and_near_distances_that_change_most_Å_from_+3_to_+2": ["In2–O10 2.090 → 2.183", "In2–O5 2.201 → 2.283", "In6–O8 2.356 → 2.276", "In1–O9 2.142 → 2.219", "O6–In4 2.312 → 2.240", "In5–O7 2.334 → 2.268"], "columns": "atom | place at x = 0, in Å from the defect's middle | move to x = 1, in Å | moments at x = 0 and 1, in μB | Bader charges likewise", "nearest_atoms": ["C1 | -0.37 0.41 1.28 | 0.00 0.01 0.01 | 0.02 0.00 | 1.32 1.30", "Ga1 | -0.59 0.71 -0.60 | 0.03 -0.06 0.00 | 0.04 0.00 | 1.75 1.72", "O1 | 0.41 1.19 1.89 | -0.01 0.03 0.00 | 0.01 0.00 | -1.32 -1.32", "O2 | -1.07 -0.48 1.83 | -0.01 0.03 0.04 | 0.01 0.00 | -1.32 -1.33", "O3 | -1.77 2.12 -0.85 | 0.01 -0.02 0.02 | 0.00 0.00 | -1.32 -1.32", "O4 | 0.97 1.56 -1.14 | -0.01 0.03 0.00 | 0.02 0.00 | -1.31 -1.31", "O5 | -1.69 -0.69 -1.17 | -0.07 0.00 0.03 | 0.02 0.00 | -1.31 -1.31", "In1 | 2.58 -2.16 0.52 | -0.13 0.04 -0.10 | 0.09 0.00 | 1.82 1.65", "In2 | -0.44 -2.16 -2.23 | 0.17 0.01 0.15 | 0.10 0.00 | 1.82 1.54", "In3 | 2.21 0.16 -2.21 | -0.03 -0.06 0.04 | 0.07 0.00 | 1.86 1.77", "O6 | 3.50 -0.67 -0.73 | 0.12 0.00 -0.03 | 0.03 0.00 | -1.29 -1.30", "O7 | 0.59 -0.66 -3.35 | 0.01 0.00 -0.10 | 0.03 0.00 | -1.30 -1.30", "O8 | 0.94 -2.96 1.51 | -0.02 -0.05 0.07 | 0.02 0.00 | -1.31 -1.31", "In4 | 4.67 -2.10 -2.11 | 0.01 0.01 0.01 | 0.01 0.00 | 1.97 1.97", "In5 | 1.84 -2.11 -4.67 | -0.01 0.02 -0.02 | 0.01 0.00 | 1.97 1.97", "O9 | 3.75 -3.54 1.66 | -0.05 0.04 -0.04 | 0.00 0.00 | -1.31 -1.31", "O10 | -1.75 -3.10 -3.57 | 0.06 0.06 0.08 | 0.00 0.00 | -1.31 -1.31", "In6 | 2.19 -4.30 2.99 | -0.01 0.01 -0.02 | 0.01 0.00 | 1.98 1.97"]}, "curves_in_HSE06": {"columns": "x | Q in u½Å | the cell's energy in eV above its own minimum, of C_O–Ga_In(+3) | of C_O–Ga_In(+2). Brackets mark a point that the curve leaves out, as one charge's electrons are changing their state there or before it, and a dash one that wasn't obtained.", "points": ["-2.31 | -8.38 | 2.605 | (2.789)", "-1.80 | -6.53 | 1.408 | (1.601)", "-1.37 | -4.95 | 0.690 | (0.882)", "-0.83 | -3.01 | 0.176 | (0.347)", "0.00 | 0.00 | 0.000 | (0.081)", "0.25 | 0.91 | 0.011 | (0.056)", "0.50 | 1.81 | 0.059 | 0.032", "0.75 | 2.72 | 0.167 | 0.011", "1.00 | 3.63 | 0.353 | 0.000", "1.97 | 7.15 | 1.938 | 0.412", "2.14 | 7.76 | 2.356 | 0.607", "2.61 | 9.47 | (3.741) | 1.415", "3.08 | 11.16 | (5.349) | 2.618"]}, "host_crystal": {"primitive_cell_Å": ["5.0785 5.0785 5.0785", "5.0785 -5.0785 -5.0785", "-5.0785 5.0785 -5.0785"], "supercell_matrix": [[-1, 1, 0], [-1, -1, -2], [-1, -2, -1]], "nearest_image_Å": 14.4, "means_over_directions_in_r²SCAN": {"optical_permittivity": 4.31, "static_permittivity": 10.5, "mean_longitudinal_optical_phonon_meV": 70}, "masses_of_one_band_and_valley_in_HSE06": {"electron": {"density_of_states": 0.22, "harmonic_mean": 0.22}, "hole": {"density_of_states": 5.0, "harmonic_mean": 4.4}}}, "notes_on_the_results": {"notes_with_values_in_HSE06_unless_they_name_another_method": ["In C_O–Ga_In(+3), C has left its site.", "In C_O–Ga_In(+2), C has left its site.", "In r²SCAN a carrier spread over the cell on relaxing, so there are no values."]}, "run_times": ["HSE06 relaxation and search for lower electronic states in our DFT code, 3 runs (160 atoms): 24 to 42 s each on one H100.", "HSE06 in our DFT code: both charges' relaxations, the points of both curves, and the searches for lower electronic states (160 atoms): 214 s on one H100.", "HSE06 relaxation of the perfect supercell, and band edges in the primitive cell, in our DFT code (160 atoms): 18 s on one H200.", "HSE06 electron–phonon couplings with the band edges in our DFT code (160 atoms): 105 s on one H100.", "DD-r²SCAN in our DFT code: both charges' relaxations, the points of both curves, and the searches for lower electronic states (160 atoms): 287 s on one H100.", "DD-r²SCAN relaxation of the perfect supercell, and band edges in the primitive cell, in our DFT code (160 atoms): 17 s on one H100.", "HISS in our DFT code: both charges' relaxations, the points of both curves, and the searches for lower electronic states (160 atoms): 306 s on one H100.", "HISS relaxation of the perfect supercell, and band edges in the primitive cell, in our DFT code (160 atoms): 38 s on one H200.", "r²SCAN in our DFT code: both charges' relaxations, the points of both curves, and the searches for lower electronic states (160 atoms): 1,177 s on 32 vCPUs (Intel Xeon 6975P-C).", "r²SCAN relaxation of the perfect supercell, and band edges in the primitive cell, in our DFT code (160 atoms): 28 s on 32 vCPUs (AMD EPYC)."]}